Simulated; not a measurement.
{"reaction": "[Zr(OH)₄(H₂O)₂] + C₄H₄O₄ ⇌ [Zr(C₄H₂O₄)(OH)₂(H₂O)₂] + 2 H₂O", "what": "Exchange of hydroxide, oxide or water for C₄H₄O₄, to give Zr(IV) with 1 × maleate, at a net charge of 0", "ligand": {"name": "maleate", "as_a_neutral_molecule": "C₄H₄O₄", "SMILES_without_its_movable_protons,_and_with_its_donors_numbered": "[O-:1]C(=[O:2])/C=C\\C([O-:3])=[O:4]"}, "about": "An equilibrium in water at 25 °C and infinite dilution, of the sort that decides what wet etches, cleans and polishes dissolve and keep in solution. A complex here has one central atom, and is given in its lowest form found, with whatever number of bound waters that has. Ions and ligands are crossed to fill series, so many of these species would really precipitate, polymerise or react further, or form too slowly to be seen, and none of that is considered.", "series": ["Exchange of hydroxide, oxide or water for C₄H₄O₄, to give M(IV) with 1 × maleate, at a net charge of 0", "Exchange of hydroxide, oxide or water for L, with a charge of 0, to give Zr(IV) with 1 × L, at a net charge of 0", "Exchange of hydroxide, oxide or water for C₄H₄O₄, to give Zr(IV) with n × maleate, at a net charge of 0", "Exchange of hydroxide, oxide or water for C₄H₄O₄, to give Zr(IV) with 1 × maleate, at a net charge of q"], "method": {"solvent": "There are two models of the water, both inside a continuum. The fuller one gives each solute 12 explicit outer waters, beyond any that are bound to its centre. The other has no outer waters. The continuum has no hydrogen bonds, and hydrates small or highly charged ions too weakly, so without outer waters a reaction that neutralises charge is often too favourable by many powers of ten.", "structures": "The learned potential OrbMol-v2, with a cheap continuum and corrections from DFT, searched the number of bound waters, the donors, the protons' places, the shape and the conformation. The lowest forms were then relaxed in B3LYP-D4 by PySCF, in C-PCM water with SMD's radii, with def2-SVP on H to F, def2-TZVP on heavier atoms (less the main groups' f functions), and diffuse functions on N, chalcogens and halogens. They were ranked by their free energy in ωB97M-V, the main method, less 8 kJ/mol for each bound water, which is our estimate of its gain from outer waters. The lowest was given outer waters, as were any close second and any likely form with one or two more bound waters, which may last only among outer ones. The lowest of those was then taken, by that method and the potential's vibrations, or by DFT's own where those were in doubt. It's used in every method. The model with no outer waters uses the form from which that cluster was begun, which needn't be its own lowest. Except under its clusters, a species is described below as it is with no outer waters.", "outer_waters": "The learned potential searched about 250 arrangements of the outer waters on that form, and B3LYP-D4 relaxed the whole of the likeliest cluster in which the solute keeps its protons and ligands. Its vibrations are from one-sided differences of DFT's forces, less the potential's estimate of their anharmonic error. A solute X has the chemical potential of X(H₂O)₁₂, less that of (H₂O)₁₂ at a twelfth of the liquid's concentration. One minimum so stands for the liquid's many arrangements. Bound waters may come off as it relaxes, which leaves more than 12 outer ones, and those further ones are subtracted at water's own chemical potential. The solute's conformation isn't searched again among the waters, so it may keep an inner hydrogen bond that they would really open. A free ligand, or an ion with only water's ligands, usually has the mean of two or three independent searches. Any CCSD(T) value with outer waters is ωB97M-V's, plus what CCSD(T) changes in the reaction without them, in which each proton is for this counted as H₃O⁺ less H₂O. There is none if a species has another form among the waters.", "free_energies": "All methods share the terms for nuclear motion: a rigid rotor with B3LYP-D4's unscaled harmonic vibrations, from differences of its forces, with Grimme's free-rotor entropy for modes under about 100 cm⁻¹. Small imaginary wavenumbers, which waters' nearly free turns often give, count as real. The terms include the spin's multiplicity and the symmetry number, which for a complex and its clusters is that of its donors on the nearest ideal polyhedron, halved if it's chiral and its ligand isn't. A linear complex has the whole molecule's, if that is larger. Other forms, conformers and orbital degeneracy aren't counted. Solutes are at 1 mol/L, and water is the pure liquid.", "stand_ins": "So it searched again, with a closed-shell element standing in for the centre, for the outer waters of [Zr(OH)₄(H₂O)₂], and for the outer waters of [Zr(C₄H₂O₄)(OH)₂(H₂O)₂]. DFT relaxed both results with the real element, and the second was taken if it was clearly lower or a new form.", "open_forms": "Where one of the free ligand's lowest forms was closed by a hydrogen bond from an acidic OH, its open conformers were searched too, and the lowest was also given outer waters, unless it lay far higher.", "energies": "Final energies are single points by PySCF, in the def2-TZVPD basis with density fitting, in SMD's continuum of water at 25 °C, with SMD18's radii for Br and I and at least 2 Å for each metal. Elements past Kr have def2's scalar-relativistic core potentials, and there is no other relativity, no spin–orbit coupling and no counterpoise correction. The second continuum is C-PCM, with 1.2 times the van der Waals radii (1.32 Å for H, and at least 2.4 Å for metals) and no surface tensions. The values in a vacuum are on the same structures. There most ions with two or more negative charges don't bind their last electrons, which only the basis holds in. CCSD(T) is a composite estimate of its basis limit in a vacuum, with ωB97M-V's solvation energy added: Hartree–Fock in quadruple zeta, MP2's correlation extrapolated from triple and quadruple zeta (both by PySCF), and Psi4's DLPNO-CCSD(T) less its local MP2 in triple zeta, with its normal cut-offs, but for a tight one on pairs and looser ones on triples. The bases are jun-cc-pV(n+d)Z for H, B to F and Al to Cl, cc-pwCVnZ for the d block, and aug-cc-pwCVnZ less its highest diffuse shell for the heavier p block, with core potentials from Cu on. The d block's outer cores and the heavier p block's d shells are correlated, and other cores are frozen. On 14 small reactions of ours, the local approximation was 0.014 eV (0.6% of their mean size) from canonical CCSD(T) on average, and at most 0.04 eV (3%), and bound every complex a little too weakly. ", "water": "With outer waters, a water molecule's chemical potential is the step from (H₂O)₁₂ to (H₂O)₁₃, by the means of about 16 searches of each. Without them, it's that of one molecule in the continuum, at 55.34 mol/L.", "properties": "Charges, spins and Wiberg's bond orders are of ωB97M-V's orbitals in SMD, in intrinsic atomic orbitals that are built on the free atoms' Hartree–Fock orbitals. The frontier levels are that calculation's too, where the lowest empty one is often a diffuse state, and the dipole is about the centre of mass.", "tests": "Of 464 species that were searched again with twice the starts, 13 came out over 14 kJ/mol lower with outer waters, which is 2.5 powers of ten in a constant, and 13 as much higher. The largest fall was 25 kJ/mol. Of 925 searches of outer waters on ions that had several, 1 ended over 25 kJ/mol above their middle one, or the lower of two. Such a stray is left out, but wouldn't be noticed in a complex with a ligand, which nearly always has only one. In 189 reactions with no outer waters, ωB97M-V/def2-QZVPPD was 2.9 kJ/mol from the main method on average (4.2% of their free energies' mean size). In 189 reactions with no outer waters, ωB97M-V by Psi4 was 0.9 kJ/mol from the main method on average (1.3% of their free energies' mean size).", "runs": "The runs below include those on rival forms, whose warnings needn't apply to the forms that are used."}, "results": [{"model": "with 12 outer waters", "equation": "[Zr(OH)₄(H₂O)₂] + C₄H₄O₄ ⇌ [Zr(C₄H₂O₄)(OH)₂(H₂O)₂] + 2 H₂O", "known_error": "We found too few measured constants of this sort to check it. As a rough guide, this is the check of our binding constants. Against 553 binding constants that were measured, or follow from measured constants, ωB97M-V's values with 12 outer waters were 2.5 powers of ten off on average (50% of their mean size), with a mean error of +1.8.", "scatter": "Independent searches of one solute's outer waters scatter by about 6 kJ/mol, which here is a standard deviation of about 1.3 in the value.", "log₁₀ K of exchange": {"ωB97M-V": 8.2, "PBE0-D3(BJ)": 8.4, "r²SCAN-D4": 6.3, "CCSD(T)": 9.0}, "agreement": "The 4 methods agree in sign, and span 2.7, or 33% of ωB97M-V's value. They share the structures and the model of the water, whose errors aren't in that spread."}, {"model": "with no outer waters", "equation": "[Zr(OH)₄(H₂O)₂] + C₄H₄O₄ ⇌ [Zr(C₄H₂O₄)(OH)₂(H₂O)₂] + 2 H₂O", "known_error": "We found too few measured constants of this sort to check it. As a rough guide, this is the check of our binding constants. Against 553 binding constants that were measured, or follow from measured constants, ωB97M-V's values with no outer waters were 9.3 powers of ten off on average (185% of their mean size), with a mean error of +9.3.", "log₁₀ K of exchange": {"ωB97M-V": 8.8, "PBE0-D3(BJ)": 9.5, "r²SCAN-D4": 8.8, "LC-ωPBE-D3(BJ)": 9.7, "CCSD(T)": 9.6}, "agreement": "The 5 methods agree in sign, and span 0.9, or 10% of ωB97M-V's value. They share the structures and the model of the water, whose errors aren't in that spread.", "in_another_continuum": {"ωB97M-V in C-PCM": 7.8}}], "free_energy's_parts_kJ_per_mol": {"ωB97M-V energy in a vacuum": -32.3, "ωB97M-V SMD solvation": -16.6, "B3LYP-D4 nuclear motion, with spin and symmetry": -1.5, "total with no outer waters": -50.4, "ωB97M-V change to the model with outer waters": 3.4, "total with 12 outer waters": -46.9}, "species": [{"species": "[Zr(OH)₄(H₂O)₂]", "spin": "singlet", "coordination_number": 6, "shape": "distorted octahedral", "opposite_each_other": ["H₂O and OH", "H₂O and OH", "OH and OH"], "bonds_to_the_centre": [{"donor": "OH", "B3LYP-D4_lengths_Å": [2.015, 2.015, 2.033, 2.061], "ωB97M-V_bond_orders": [0.83, 0.83, 0.79, 0.7]}, {"donor": "H₂O", "B3LYP-D4_lengths_Å": [2.362, 2.386], "ωB97M-V_bond_orders": [0.27, 0.25]}], "ωB97M-V_charges_e": {"Zr": 1.71, "H₂O, on average": 0.15, "OH, on average": -0.51}, "most_positive_proton": {"on": "O", "ωB97M-V_charge_e": 0.434, "B3LYP-D4_bond_length_Å": 0.97}, "ωB97M-V_levels_eV": {"highest filled": -10.62, "lowest empty": 0.563}, "ωB97M-V_dipole_D": 12.21, "ωB97M-V_SMD_solvation_energy_kJ_per_mol": -176.8, "CCSD_T1_diagnostic": 0.0161, "B3LYP-D4_zero_point_energy_kJ_per_mol": 250.1, "symmetry_number": 2, "searched": {"relaxations by the learned potential": 264, "constitutions ranked by DFT": 14, "forms that DFT began to relax": 6}, "other_forms": [{"form": "[Zr(OH)₄(H₂O)]", "spin": "singlet", "shape": "trigonal bipyramidal", "donors": {"OH": 4, "H₂O": 1}, "free_energy_above_it_with_no_outer_waters_kJ_per_mol": {"ωB97M-V": 7.4, "PBE0-D3(BJ)": 0.7, "r²SCAN-D4": 7.3, "LC-ωPBE-D3(BJ)": 3.1}}, {"form": "[Zr(OH)₄(H₂O)₃]", "spin": "singlet", "shape": "capped octahedral", "donors": {"H₂O": 3, "OH": 4}, "free_energy_above_it_with_no_outer_waters_kJ_per_mol": {"ωB97M-V": 27.1, "PBE0-D3(BJ)": 32.0, "r²SCAN-D4": 24.3, "LC-ωPBE-D3(BJ)": 34.2}}], "its_clusters_with_outer_waters": [{"hydrogen_bonds_given_to_the_outer_waters": 7, "hydrogen_bonds_taken_from_them": 5, "ωB97M-V_charge_on_them_e": 0.01, "B3LYP-D4_bonds_to_the_centre_Å": {"OH": [2.018, 2.043, 2.054, 2.1], "H₂O": [2.294, 2.315]}, "ωB97M-V_chemical_potential_less_that_with_no_outer_waters_kJ_per_mol": -18.4}, {"hydrogen_bonds_given_to_the_outer_waters": 7, "hydrogen_bonds_taken_from_them": 4, "ωB97M-V_charge_on_them_e": 0.1, "B3LYP-D4_bonds_to_the_centre_Å": {"OH": [2.018, 2.028, 2.04, 2.074], "H₂O": [2.307, 2.366]}, "ωB97M-V_chemical_potential_less_that_with_no_outer_waters_kJ_per_mol": -4.7}, {"hydrogen_bonds_given_to_the_outer_waters": 8, "hydrogen_bonds_taken_from_them": 7, "ωB97M-V_charge_on_them_e": -0.05, "B3LYP-D4_bonds_to_the_centre_Å": {"OH": [2.003, 2.031, 2.077, 2.115], "H₂O": [2.304, 2.339]}, "ωB97M-V_chemical_potential_less_that_with_no_outer_waters_kJ_per_mol": -9.5}]}, {"species": "C₄H₄O₄", "spin": "singlet", "the_ligands'_movable_protons_are_on": {"carboxyl O": 2}, "most_positive_proton": {"on": "O", "ωB97M-V_charge_e": 0.434, "B3LYP-D4_bond_length_Å": 0.978}, "ωB97M-V_most_negative_donor's_charge_e": -0.59, "ωB97M-V_levels_eV": {"highest filled": -10.533, "lowest empty": 0.325}, "ωB97M-V_dipole_D": 3.87, "ωB97M-V_SMD_solvation_energy_kJ_per_mol": -55.9, "CCSD_T1_diagnostic": 0.0163, "B3LYP-D4_zero_point_energy_kJ_per_mol": 214.4, "symmetry_number": 1, "searched": {"relaxations by the learned potential": 352, "constitutions ranked by DFT": 2, "forms that DFT began to relax": 7}, "other_forms": [{"form": "C₄H₄O₄", "spin": "singlet", "the_ligands'_movable_protons_are_on": {"carboxyl O": 2}, "conformation": "closed by a hydrogen bond from an acidic OH to another of its oxygens", "free_energy_above_it_with_no_outer_waters_kJ_per_mol": {"ωB97M-V": 3.7, "PBE0-D3(BJ)": -4.3, "r²SCAN-D4": -4.1, "LC-ωPBE-D3(BJ)": 2.5}}], "forms_compared_with_outer_waters": {"about": "Each is from its own search, and as DFT left it. Their free energies are by ωB97M-V and the learned potential's vibrations, and are unsure by about 10 kJ/mol. ", "forms": [{"form": "C₄H₄O₄", "spin": "singlet", "the_ligands'_movable_protons_are_on": {"carboxyl O": 2}, "free_energy_kJ_per_mol": 0}, {"form": "C₄H₄O₄", "spin": "singlet", "the_ligands'_movable_protons_are_on": {"carboxyl O": 2}, "conformation": "closed by a hydrogen bond from an acidic OH to another of its oxygens", "free_energy_kJ_per_mol": 19}]}, "its_clusters_with_outer_waters": [{"hydrogen_bonds_given_to_the_outer_waters": 2, "hydrogen_bonds_taken_from_them": 3, "ωB97M-V_charge_on_them_e": 0.14, "ωB97M-V_chemical_potential_less_that_with_no_outer_waters_kJ_per_mol": -2.0}, {"hydrogen_bonds_given_to_the_outer_waters": 2, "hydrogen_bonds_taken_from_them": 3, "ωB97M-V_charge_on_them_e": 0.11, "ωB97M-V_chemical_potential_less_that_with_no_outer_waters_kJ_per_mol": -7.8}, {"hydrogen_bonds_given_to_the_outer_waters": 2, "hydrogen_bonds_taken_from_them": 4, "ωB97M-V_charge_on_them_e": 0.13, "ωB97M-V_chemical_potential_less_that_with_no_outer_waters_kJ_per_mol": -7.7}]}, {"species": "[Zr(C₄H₂O₄)(OH)₂(H₂O)₂]", "spin": "singlet", "coordination_number": 6, "shape": "distorted octahedral", "opposite_each_other": ["H₂O and OH", "H₂O and carboxyl O of C₄H₂O₄", "OH and carboxyl O of C₄H₂O₄"], "bonds_to_the_centre": [{"donor": "carboxyl O of C₄H₂O₄", "B3LYP-D4_lengths_Å": [2.07, 2.144], "ωB97M-V_bond_orders": [0.61, 0.47]}, {"donor": "OH", "B3LYP-D4_lengths_Å": [1.97, 1.976], "ωB97M-V_bond_orders": [0.95, 0.94]}, {"donor": "H₂O", "B3LYP-D4_lengths_Å": [2.277, 2.349], "ωB97M-V_bond_orders": [0.33, 0.28]}], "ωB97M-V_charges_e": {"Zr": 1.74, "C₄H₂O₄": -1.26, "OH, on average": -0.41, "H₂O, on average": 0.17}, "most_positive_proton": {"on": "O", "ωB97M-V_charge_e": 0.446, "B3LYP-D4_bond_length_Å": 0.972}, "ωB97M-V_levels_eV": {"highest filled": -10.109, "lowest empty": 0.301}, "ωB97M-V_dipole_D": 14.56, "ωB97M-V_SMD_solvation_energy_kJ_per_mol": -187.7, "CCSD_T1_diagnostic": 0.0173, "B3LYP-D4_zero_point_energy_kJ_per_mol": 346.8, "symmetry_number": 0.5, "searched": {"relaxations by the learned potential": 220, "constitutions ranked by DFT": 32, "forms that DFT began to relax": 9}, "other_forms": [{"form": "[Zr(C₄H₃O₄)(OH)₃(H₂O)₂]", "spin": "singlet", "shape": "octahedral", "donors": {"carboxyl O of C₄H₃O₄": 1, "OH": 3, "H₂O": 2}, "the_ligands'_movable_protons_are_on": {"carboxyl O": 1}, "free_energy_above_it_with_no_outer_waters_kJ_per_mol": {"ωB97M-V": 9.6, "PBE0-D3(BJ)": 1.3, "r²SCAN-D4": -1.0, "LC-ωPBE-D3(BJ)": 9.6}}, {"form": "[Zr(C₄H₂O₄)(OH)₂(H₂O)₃]", "spin": "singlet", "shape": "capped trigonal prismatic", "donors": {"carboxyl O of C₄H₂O₄": 2, "H₂O": 3, "OH": 2}, "free_energy_above_it_with_no_outer_waters_kJ_per_mol": {"ωB97M-V": 19.7, "PBE0-D3(BJ)": 23.2, "r²SCAN-D4": 16.5, "LC-ωPBE-D3(BJ)": 23.9}}, {"form": "[Zr(C₄H₂O₄)(OH)₂(H₂O)₅]", "spin": "singlet", "shape": "square antiprismatic", "donors": {"carboxyl O of C₄H₂O₄": 1, "H₂O": 5, "OH": 2}, "free_energy_above_it_with_no_outer_waters_kJ_per_mol": {"ωB97M-V": 42.9, "PBE0-D3(BJ)": 52.7, "r²SCAN-D4": 33.1, "LC-ωPBE-D3(BJ)": 58.3}}], "B3LYP-D4_harmonic_wavenumbers_cm⁻¹": "54i 36 45 68 78 89 114 126 139 156 166 188 201 206 224 244 263 276 302 305 311 334 362 367 387 409 469 548 554 587 603 614 633 662 772 845 866 925 993 1022 1194 1310 1378 1407 1565 1567 1625 1626 1706 3172 3196 3650 3738 3808 3813 3834 3842", "B3LYP-D4_atoms_Å": "Zr 0.000 0.000 0.000; O 0.294 -1.122 -1.715; C 0.633 -1.099 -2.974; O -0.109 -1.538 -3.858; C 1.967 -0.550 -3.361; C 2.922 -0.029 -2.571; C 2.897 0.108 -1.079; O 1.921 0.775 -0.552; O 3.800 -0.416 -0.415; H 2.169 -0.624 -4.433; H 3.870 0.271 -3.031; O -1.128 1.426 -0.757; O 1.482 -1.497 1.039; O -1.360 -1.088 0.933; O 0.401 1.230 1.874; H 1.324 1.452 2.084; H -1.356 -1.869 1.502; H 1.331 -1.761 1.961; H -0.938 2.223 -1.271; H -0.008 0.937 2.705; H 2.437 -1.308 0.952", "forms_compared_with_outer_waters": {"about": "Each is from its own search, and as DFT left it. Their free energies are by ωB97M-V and the learned potential's vibrations, and are unsure by about 10 kJ/mol. ", "forms": [{"form": "[Zr(C₄H₂O₄)(OH)₂(H₂O)₂]", "spin": "singlet", "shape": "octahedral", "donors": {"carboxyl O of C₄H₂O₄": 2, "OH": 2, "H₂O": 2}, "free_energy_kJ_per_mol": 0}, {"form": "[Zr(C₄H₂O₄)(OH)₂(H₂O)₅]", "spin": "singlet", "shape": "square antiprismatic", "donors": {"carboxyl O of C₄H₂O₄": 1, "H₂O": 5, "OH": 2}, "free_energy_kJ_per_mol": 20}, {"form": "[Zr(C₄H₃O₄)(OH)₃(H₂O)₃]", "spin": "singlet", "shape": "capped octahedral", "donors": {"carboxyl O of C₄H₃O₄": 1, "OH": 3, "H₂O": 3}, "the_ligands'_movable_protons_are_on": {"carboxyl O": 1}, "free_energy_kJ_per_mol": 28}, {"form": "[Zr(C₄H₃O₄)(OH)₃(H₂O)₂]", "spin": "singlet", "shape": "octahedral", "donors": {"carboxyl O of C₄H₃O₄": 1, "OH": 3, "H₂O": 2}, "the_ligands'_movable_protons_are_on": {"carboxyl O": 1}, "free_energy_kJ_per_mol": 45}]}, "its_clusters_with_outer_waters": [{"hydrogen_bonds_given_to_the_outer_waters": 6, "hydrogen_bonds_taken_from_them": 5, "ωB97M-V_charge_on_them_e": 0.18, "B3LYP-D4_bonds_to_the_centre_Å": {"carboxyl O of C₄H₂O₄": [2.113, 2.157], "OH": [1.984, 1.995], "H₂O": [2.217, 2.28]}, "ωB97M-V_chemical_potential_less_that_with_no_outer_waters_kJ_per_mol": -31.3}], "the_first_cluster's_B3LYP-D4_atoms_Å": "Zr 0.000 0.000 0.000; O 0.043 -1.211 -1.731; C 0.210 -1.075 -3.014; O -0.623 -1.497 -3.829; C 1.454 -0.430 -3.520; C 2.568 -0.128 -2.830; C 2.870 -0.352 -1.377; O 2.094 0.161 -0.493; O 3.898 -0.991 -1.094; H 1.450 -0.255 -4.598; H 3.422 0.269 -3.390; O -0.519 1.723 -0.835; O 0.672 -1.846 1.157; O -1.828 -0.509 0.617; O 0.620 1.021 1.867; H 1.526 0.797 2.238; H -2.193 -1.346 0.984; H 0.226 -1.965 2.043; H -1.257 2.326 -0.572; H -0.023 0.947 2.627; H 1.646 -1.961 1.291; O 3.377 -1.932 1.422; H 3.696 -1.640 0.531; H 3.906 -2.704 1.670; O 0.505 -5.328 -3.149; H 0.426 -6.214 -2.767; H 0.959 -4.790 -2.457; O -1.206 0.686 3.793; H -2.009 1.002 3.308; H -1.162 1.197 4.615; O -0.717 -2.074 3.433; H -1.518 -2.408 2.971; H -0.923 -1.137 3.645; O -1.846 -3.862 -2.879; H -1.543 -2.973 -3.167; H -1.077 -4.444 -3.081; O 1.688 -3.614 -1.345; H 1.863 -3.861 -0.425; H 1.143 -2.808 -1.285; O 3.012 0.400 2.819; H 3.222 -0.475 2.414; H 2.998 0.244 3.776; O 1.313 3.236 -2.202; H 0.664 2.685 -1.698; H 1.534 3.961 -1.600; O -3.121 1.381 1.983; H -2.723 0.653 1.425; H -4.051 1.141 2.110; O -2.597 3.293 0.056; H -2.854 2.705 0.807; H -2.277 4.108 0.470; O -1.468 -4.337 -0.200; H -0.532 -4.113 -0.083; H -1.662 -4.090 -1.140; O -2.709 -2.884 1.683; H -2.328 -3.477 0.980; H -3.648 -3.110 1.758"}], "run_times": ["a search by a learned potential (OrbMol-v2, with a cheap continuum), with single points by B3LYP-D4 in C-PCM water in PySCF, 3 runs (3 to 21 atoms): 18 to 194 s each on 8 vCPUs (AMD EPYC).", "relaxation of the likeliest forms by B3LYP-D4 in C-PCM water, in PySCF (18 atoms): 296 s on 8 vCPUs (Intel Xeon).", "a search by a learned potential (OrbMol-v2, with a cheap continuum), with single points and forces by B3LYP-D4 in C-PCM water in PySCF, 2 runs (12 to 21 atoms): 124 to 198 s each on 8 vCPUs (Intel Xeon).", "relaxation of the likeliest forms by B3LYP-D4 in C-PCM water, in PySCF, 3 runs (3 to 12 atoms): 17 to 145 s each on 4 vCPUs (AMD EPYC, Intel Xeon).", "vibrations by B3LYP-D4 in C-PCM water, in PySCF, 4 runs (3 to 12 atoms): 5 to 289 s each on 4 vCPUs (AMD EPYC, Intel Xeon).", "def2-TZVPD single points in PySCF, in four functionals in SMD water, and in ωB97M-V also in C-PCM and a vacuum, 11 runs (3 to 21 atoms): 11 to 897 s each on 4 vCPUs (AMD EPYC, Intel Xeon).", "vibrations by B3LYP-D4 in C-PCM water, in PySCF, 6 runs (15 to 30 atoms): 212 to 2,507 s each on 16 vCPUs (AMD EPYC).", "a search for forms with more bound waters by a learned potential (OrbMol-v2, with a cheap continuum), with single points by B3LYP-D4 in C-PCM water in PySCF, 2 runs (21 to 30 atoms): 81 to 178 s each on 8 vCPUs (Intel Xeon).", "a search of outer waters by a learned potential (OrbMol-v2, with a cheap continuum), 13 runs (48 to 66 atoms): 553 to 1,535 s each on 32 vCPUs (AMD EPYC, Intel Xeon).", "relaxation with outer waters by B3LYP-D4 in C-PCM water, in PySCF, 14 runs (48 to 57 atoms): 367 to 1,572 s each on 16 vCPUs (AMD EPYC, Intel Xeon).", "a search of outer waters by a learned potential (OrbMol-v2, with a cheap continuum), with a closed-shell stand-in for the centre, 7 runs (51 to 66 atoms): 748 to 2,683 s each on 32 vCPUs (AMD EPYC, Intel Xeon).", "vibrations with outer waters by B3LYP-D4 in C-PCM water, in PySCF, 15 runs (48 to 57 atoms): 1,029 to 2,416 s each on 32 vCPUs (AMD EPYC, Intel Xeon).", "def2-TZVPD single points in PySCF, in three functionals in SMD water, 9 runs (48 to 51 atoms): 709 to 1,066 s each on 16 vCPUs (AMD EPYC, Intel Xeon).", "a search by a learned potential (OrbMol-v2, with a cheap continuum), with single points and forces by B3LYP-D4 in C-PCM water in PySCF (30 atoms): 879 s on 16 vCPUs (AMD EPYC).", "relaxation of the likeliest forms by B3LYP-D4 in C-PCM water, in PySCF (30 atoms): 842 s on 16 vCPUs (Intel Xeon).", "def2-TZVPD single points in PySCF, in four functionals in SMD water, and in ωB97M-V also in C-PCM and a vacuum, 3 runs (24 to 30 atoms): 704 to 1,293 s each on 8 vCPUs (AMD EPYC).", "def2-TZVPD single points in PySCF, in three functionals in SMD water, 4 runs (57 to 66 atoms): 958 to 2,178 s each on 32 vCPUs (AMD EPYC, Intel Xeon).", "relaxation with outer waters by B3LYP-D4 in C-PCM water, in PySCF, 6 runs (60 to 66 atoms): 802 to 1,661 s each on 32 vCPUs (AMD EPYC, Intel Xeon)."]}